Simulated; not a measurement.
{"material": "amorphous Al₀.₅Hf₀.₅O₁.₂₇N₀.₃₂ on InSb", "family": "amorphous insulators on silicon, germanium and other cubic channels", "design": {"channel": "InSb", "host": "Al", "guest": "Hf", "share": 0.5, "nitrogen": 0.2}, "what": "one cell of amorphous Al₀.₅Hf₀.₅O₁.₂₇N₀.₃₂", "formula": "Al22Hf22N14O56", "method": "Quenched from the melt with the learned potential PET-MAD, which also gave the vibrations, and relaxed with its cell in r²SCAN (our DFT code). The gap with vibrations is from one snapshot, so its difference from the gap at rest is noisy. A gap is at Γ. It passes over one filled level for every 20 anions, and up to as many empty ones that are spread over fewer than ten atoms. The optical permittivity is from r²SCAN in VASP.", "check_against_measurements": {"summary": "This method failed its check, against internal photoemission from one group on 12 channels and photoemission from seven groups on silicon. Between channels, a change in the insulator's conduction edge over the channel's valence edge was 0.68 eV off (root mean square), where 0.5 was allowed and predicting no change gives 0.70. A change of insulator was 0.69 eV off for electrons, against 0.64, and 0.87 for holes, against 0.92. Without silica, both were about twice as far off as predicting no change. Against internal photoemission, the conduction edges of insulators other than silica lay 0.5 eV too low on silicon, on average, and 0.5 eV too high on germanium. Barriers for holes were 0.7 eV too high on average, and Al₂O₃'s and HfO₂'s on silicon 0.9 to 2.3 eV too high. Nine of the alloy channels weren't compared, SiGe among them. The channel's gap, which the barrier for electrons subtracts, is unchecked, as are the density, the permittivity and the bonds.", "properties": {}}, "caveats": ["By our own rule, a cell is partly crystallised if its cations' strongest Bragg peak is over half a perfect crystal's. Glassy ones have 0.15 to 0.4 of it, and some lie between.", "The hybrid's gaps of these glasses can miss those of real films by about 2 eV either way. Silica's is 9.9 eV against a measured 8.9 (Afanas'ev and Stesmans, 2000)."], "quench_ps": 13.8, "partly_crystallised": false, "density_g_cm3": 6.521, "optical_permittivity_zz": 3.874, "gap_ev": {"r2scan": 3.903, "hse06": 4.77, "dielectric_dependent_pbe0": 5.575, "dielectric_dependent_pbe0_with_vibrations": 5.485}, "cations": {"Al": {"anions_around": 4.455, "median_bond_angstrom": 1.831}, "Hf": {"anions_around": 6.045, "median_bond_angstrom": 2.115}}, "largest_force_left_ev_angstrom": 0.045, "structure_from_learned_potential": {"lattice_angstrom": [[11.265, 0.0, 0.0], [0.0, 11.265, 0.0], [0.0, 0.0, 11.265]], "sites_fractional": [["O", 0.1878, 0.3348, 0.8993], ["Al", 0.7999, 0.3438, 0.9159], ["N", 0.3016, 0.8604, 0.39], ["O", 0.3864, 0.22, 0.871], ["Al", 0.7778, 0.2023, 0.0974], ["O", 0.6996, 0.082, 0.1466], ["Hf", 0.3786, 0.143, 0.2474], ["Hf", 0.0174, 0.8026, 0.9779], ["Hf", 0.4143, 0.6231, 0.1107], ["O", 0.1624, 0.3759, 0.3705], ["O", 0.7872, 0.4733, 0.2743], ["Al", 0.3804, 0.632, 0.5799], ["O", 0.1529, 0.8926, 0.0569], ["Hf", 0.2909, 0.3237, 0.4968], ["O", 0.9544, 0.7845, 0.1482], ["Hf", 0.4553, 0.1202, 0.5698], ["Al", 0.7294, 0.977, 0.495], ["Hf", 0.9095, 0.2258, 0.5692], ["N", 0.4662, 0.9535, 0.9518], ["Hf", 0.9103, 0.6116, 0.1985], ["N", 0.6132, 0.7495, 0.777], ["N", 0.0047, 0.1844, 0.7293], ["O", 0.8301, 0.7371, 0.313], ["O", 0.0336, 0.4548, 0.189], ["O", 0.1962, 0.1388, 0.2682], ["Hf", 0.1682, 0.8352, 0.5267], ["O", 0.2058, 0.3321, 0.1213], ["O", 0.7747, 0.3434, 0.5216], ["Hf", 0.5685, 0.5588, 0.8422], ["N", 0.7707, 0.5969, 0.0804], ["O", 0.9648, 0.3956, 0.6115], ["Hf", 0.0638, 0.3853, 0.7595], ["O", 0.9536, 0.3946, 0.9295], ["N", 0.2682, 0.7284, 0.634], ["O", 0.406, 0.5657, 0.7453], ["O", 0.4915, 0.4124, 0.9084], ["O", 0.0287, 0.7178, 0.6033], ["Al", 0.2638, 0.6803, 0.7913], ["Hf", 0.9067, 0.7059, 0.4757], ["O", 0.5696, 0.0773, 0.7059], ["O", 0.7658, 0.8305, 0.5433], ["Al", 0.2694, 0.7536, 0.2728], ["Hf", 0.0044, 0.1153, 0.9019], ["O", 0.3387, 0.7761, 0.8909], ["Al", 0.4886, 0.5571, 0.37], ["Al", 0.4953, 0.8018, 0.8876], ["Hf", 0.8019, 0.4628, 0.6721], ["N", 0.45, 0.2973, 0.6317], ["O", 0.2819, 0.5471, 0.0312], ["O", 0.8946, 0.2184, 0.2034], ["O", 0.7434, 0.497, 0.8603], ["Al", 0.9276, 0.8663, 0.2829], ["O", 0.4346, 0.2315, 0.101], ["O", 0.5975, 0.4544, 0.4242], ["Hf", 0.7242, 0.1206, 0.7738], ["Al", 0.7528, 0.4644, 0.4236], ["O", 0.9808, 0.1905, 0.4111], ["O", 0.4277, 0.2283, 0.3921], ["N", 0.5134, 0.7011, 0.4901], ["Al", 0.109, 0.5152, 0.323], ["Al", 0.3109, 0.8942, 0.0128], ["O", 0.599, 0.156, 0.9097], ["Al", 0.5419, 0.2824, 0.9893], ["Al", 0.6646, 0.7198, 0.087], ["N", 0.1714, 0.5324, 0.7931], ["O", 0.6127, 0.506, 0.6654], ["O", 0.1216, 0.9743, 0.6136], ["O", 0.0816, 0.154, 0.0676], ["O", 0.5418, 0.5207, 0.2044], ["O", 0.2919, 0.0445, 0.096], ["Hf", 0.1898, 0.1155, 0.6847], ["O", 0.0024, 0.9996, 0.2327], ["Hf", 0.4812, 0.8479, 0.3684], ["Al", 0.5237, 0.4207, 0.5597], ["N", 0.383, 0.4918, 0.4915], ["O", 0.8636, 0.7351, 0.884], ["O", 0.1149, 0.75, 0.8375], ["O", 0.7734, 0.9616, 0.7916], ["O", 0.9774, 0.5678, 0.3832], ["Al", 0.8679, 0.5819, 0.9278], ["O", 0.4783, 0.0001, 0.2479], ["Al", 0.055, 0.6462, 0.7369], ["Al", 0.6866, 0.4702, 0.1522], ["O", 0.3392, 0.7901, 0.132], ["Al", 0.7438, 0.8284, 0.8555], ["N", 0.2087, 0.3169, 0.6603], ["Al", 0.4673, 0.0794, 0.8348], ["O", 0.7749, 0.3003, 0.7592], ["O", 0.2805, 0.1398, 0.5252], ["N", 0.6925, 0.3372, 0.0533], ["O", 0.8371, 0.184, 0.9482], ["Hf", 0.6522, 0.7054, 0.5996], ["O", 0.8184, 0.9841, 0.3622], ["O", 0.933, 0.5521, 0.7683], ["Hf", 0.5848, 0.9641, 0.1021], ["O", 0.5912, 0.8063, 0.2038], ["O", 0.4015, 0.6632, 0.2921], ["O", 0.0043, 0.6076, 0.0174], ["N", 0.5372, 0.6692, 0.9896], ["Hf", 0.0772, 0.2729, 0.2339], ["O", 0.7779, 0.0998, 0.585], ["N", 0.7815, 0.5864, 0.5371], ["Al", 0.9058, 0.0994, 0.3069], ["O", 0.1847, 0.0917, 0.8708], ["O", 0.6962, 0.8524, 0.0062], ["Al", 0.1366, 0.0244, 0.151], ["O", 0.0263, 0.8286, 0.4027], ["O", 0.3609, 0.051, 0.7121], ["O", 0.1681, 0.641, 0.2629], ["Hf", 0.263, 0.2016, 0.0006], ["O", 0.567, 0.9778, 0.4752], ["Hf", 0.3396, 0.3807, 0.7752], ["Hf", 0.129, 0.4697, 0.016], ["O", 0.9575, 0.957, 0.9289]]}, "structure_after_r2scan": {"lattice_angstrom": [[11.412, 0.108, 0.171], [0.108, 11.256, -0.146], [0.171, -0.146, 11.13]], "sites_fractional": [["O", 0.1764, 0.3275, 0.9027], ["Al", 0.7986, 0.3443, 0.9122], ["N", 0.2979, 0.8563, 0.3978], ["O", 0.3826, 0.2219, 0.8682], ["Al", 0.7754, 0.2034, 0.0972], ["O", 0.6931, 0.0866, 0.1446], ["Hf", 0.3707, 0.1453, 0.2465], ["Hf", 0.0156, 0.8023, 0.9768], ["Hf", 0.4159, 0.6185, 0.1109], ["O", 0.1613, 0.3766, 0.3736], ["O", 0.79, 0.4751, 0.2731], ["Al", 0.3721, 0.6302, 0.5798], ["O", 0.1517, 0.8927, 0.0533], ["Hf", 0.2938, 0.3267, 0.4925], ["O", 0.9584, 0.7838, 0.1504], ["Hf", 0.4588, 0.1223, 0.569], ["Al", 0.7252, 0.9768, 0.4944], ["Hf", 0.9095, 0.2222, 0.5738], ["N", 0.4666, 0.9548, 0.953], ["Hf", 0.9089, 0.6126, 0.1983], ["N", 0.6178, 0.7465, 0.7799], ["N", 0.0117, 0.1859, 0.7289], ["O", 0.8301, 0.7415, 0.3153], ["O", 0.0342, 0.4545, 0.1906], ["O", 0.1902, 0.1399, 0.2705], ["Hf", 0.1582, 0.8314, 0.5269], ["O", 0.207, 0.3309, 0.1242], ["O", 0.7795, 0.3443, 0.5201], ["Hf", 0.5701, 0.5547, 0.8415], ["N", 0.7714, 0.598, 0.0805], ["O", 0.9692, 0.3892, 0.6083], ["Hf", 0.0639, 0.3856, 0.7594], ["O", 0.942, 0.406, 0.9274], ["N", 0.2386, 0.7024, 0.6359], ["O", 0.405, 0.569, 0.7472], ["O", 0.496, 0.4127, 0.912], ["O", 0.0137, 0.7332, 0.6105], ["Al", 0.2673, 0.6698, 0.8016], ["Hf", 0.9016, 0.7121, 0.4794], ["O", 0.5715, 0.0783, 0.7031], ["O", 0.7555, 0.8309, 0.5443], ["Al", 0.2714, 0.7513, 0.2754], ["Hf", 0.0069, 0.1135, 0.9013], ["O", 0.343, 0.7775, 0.8867], ["Al", 0.4895, 0.556, 0.3683], ["Al", 0.4979, 0.8016, 0.8892], ["Hf", 0.8099, 0.4662, 0.6691], ["N", 0.4507, 0.3006, 0.6291], ["O", 0.2908, 0.5415, 0.0243], ["O", 0.888, 0.2195, 0.204], ["O", 0.7465, 0.5009, 0.8541], ["Al", 0.9267, 0.8692, 0.2846], ["O", 0.4334, 0.2289, 0.1007], ["O", 0.6005, 0.4575, 0.4233], ["Hf", 0.7223, 0.1191, 0.7741], ["Al", 0.7534, 0.4627, 0.4236], ["O", 0.9781, 0.1903, 0.4093], ["O", 0.4257, 0.2376, 0.3838], ["N", 0.5043, 0.7045, 0.4982], ["Al", 0.1104, 0.515, 0.3227], ["Al", 0.3093, 0.8925, 0.0128], ["O", 0.5953, 0.1581, 0.9097], ["Al", 0.5431, 0.2854, 0.9953], ["Al", 0.6637, 0.7207, 0.0888], ["N", 0.1775, 0.5228, 0.8056], ["O", 0.613, 0.5079, 0.6627], ["O", 0.1269, 0.9756, 0.6148], ["O", 0.0789, 0.1556, 0.0699], ["O", 0.5434, 0.5186, 0.2041], ["O", 0.2875, 0.0442, 0.0941], ["Hf", 0.1955, 0.1175, 0.6827], ["O", 0.0001, 0.0006, 0.2316], ["Hf", 0.4771, 0.8461, 0.3697], ["Al", 0.5239, 0.423, 0.5589], ["N", 0.3852, 0.491, 0.4881], ["O", 0.8661, 0.7318, 0.887], ["O", 0.1205, 0.7421, 0.8432], ["O", 0.7692, 0.96, 0.7954], ["O", 0.9812, 0.5771, 0.3823], ["Al", 0.878, 0.5757, 0.924], ["O", 0.4679, 0.0004, 0.2497], ["Al", 0.0762, 0.6477, 0.7221], ["Al", 0.6903, 0.4727, 0.1527], ["O", 0.3366, 0.7872, 0.1313], ["Al", 0.7475, 0.8249, 0.8565], ["N", 0.2132, 0.3172, 0.6614], ["Al", 0.4687, 0.0797, 0.8338], ["O", 0.78, 0.2971, 0.7538], ["O", 0.2882, 0.1394, 0.5209], ["N", 0.6915, 0.3387, 0.0522], ["O", 0.8383, 0.1853, 0.9455], ["Hf", 0.6462, 0.7033, 0.6], ["O", 0.8165, 0.9856, 0.3607], ["O", 0.9483, 0.5539, 0.7588], ["Hf", 0.5818, 0.9674, 0.1037], ["O", 0.5906, 0.8098, 0.209], ["O", 0.4094, 0.669, 0.2931], ["O", 0.0072, 0.6064, 0.02], ["N", 0.5377, 0.6712, 0.9921], ["Hf", 0.0724, 0.2727, 0.236], ["O", 0.7796, 0.0969, 0.5856], ["N", 0.7833, 0.5869, 0.5365], ["Al", 0.9006, 0.1018, 0.306], ["O", 0.1853, 0.0884, 0.8687], ["O", 0.6944, 0.8518, 0.0085], ["Al", 0.1336, 0.025, 0.1504], ["O", 0.0236, 0.8321, 0.4034], ["O", 0.3656, 0.0514, 0.7095], ["O", 0.1849, 0.6297, 0.2619], ["Hf", 0.2607, 0.1995, 0.9988], ["O", 0.5673, 0.981, 0.4713], ["Hf", 0.3355, 0.3817, 0.7781], ["Hf", 0.1366, 0.4722, 0.0175], ["O", 0.9581, 0.9567, 0.924]]}, "run_times": ["r²SCAN and HSE06 on the channel's crystal in our DFT code (8 atoms): 59 s on 16 vCPUs (AMD EPYC).", "melt, quench and vibrations of the glass with PET-MAD, 6 runs (114 atoms): 3,104 to 4,281 s each on 4 vCPUs (AMD EPYC).", "r²SCAN relaxation of the glass in our DFT code, 6 runs (114 atoms): 205 to 747 s each on 16 vCPUs (Intel Xeon).", "levels of the glass in our DFT code, once with HSE06 and twice with dielectric-dependent PBE0, 6 runs (114 atoms): 409 to 640 s each on 16 vCPUs (AMD EPYC).", "melt and quench of the insulator on the channel with PET-MAD, 10 runs (296 atoms): 1,260 to 3,901 s each on 16 vCPUs (AMD EPYC).", "r²SCAN relaxation of the stack in our DFT code, 10 runs (296 atoms): 622 to 1,046 s each on 16 vCPUs (AMD EPYC, Intel Xeon)."]}